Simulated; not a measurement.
{"formula": "Na6CdCl8", "space_group": "Fm-3m", "property": "point defect", "of": {"defect": "O on Cl's site", "site": ["Cl", "24e", 0.2361, 0, 0]}, "method": {"name": "r²SCAN supercell at one k-point, searched from several starting structures in PBEsol, corrected for its size, and set against HSE06's band edges", "program": "VASP 6.6.1, with our DFT code for the band edges and the permittivity, and pydefect 0.10.1 for the correction", "known_error": "Twenty-four acceptors' levels were 0.26 eV from measured ones on average, and mostly too deep; formation energies were 0.5 eV off for Schottky and Frenkel pairs, nearly all in halides, and a like calculation of neutral oxygen vacancies was 0.8 eV off."}, "notes": ["The remaining notes are on the crystal's structure and ground state.", "The gap of a halide in r²SCAN is typically 25 to 35% too narrow, by our tests."], "caution": "Some of these results are doubtful; see the notes after them.", "values": {"host_band_gap_eV": 5.6, "stable_charges": [2, 1, 0, -1], "transition_levels": [{"charges": "+2/+1", "above_valence_band_eV": 0.07, "below_conduction_band_eV": 5.52}, {"charges": "+1/0", "above_valence_band_eV": 1.69, "below_conduction_band_eV": 3.91}, {"charges": "0/-1", "above_valence_band_eV": 2.62, "below_conduction_band_eV": 2.97}], "formation_energy_with_fermi_level_at_valence_band_top_eV": {"+2": 0.46, "+1": 0.54, "0": 2.22, "-1": 4.84}, "formation_energy_with_fermi_level_in_mid_gap_eV": 2.05, "growth_for_these_energies": {"favours_the_defect": "most", "chemical_potentials_from_elements_at_0_K_eV": {"O": -1.1, "Cl": -1.41}, "in_equilibrium_with": ["O₂ gas at 1000 K and 1 bar", "solid NaCl from the Materials Project", "solid CdO from the Materials Project"]}, "unpaired_electrons": {"+2": 1, "+1": 0, "0": 1, "-1": 0}, "capture_of_a_carrier": {"charge_before": 0, "captures": "electron", "zero_phonon_line_eV": 2.98, "relaxation_energy_eV": 1.59, "mean_phonon_energy_meV": 22, "huang_rhys_factor": 72.8, "classical_barrier_to_nonradiative_capture_eV": 0.3, "emission_peak_if_radiative_eV": 1.38, "emission_width_at_300_K_eV": 0.7}}, "structure": {"cell": {"a": 11.217}, "sites": [["Na", "24d", 0, 0.25, 0.25], ["Cd", "4a", 0, 0, 0], ["Cl", "8c", 0.25, 0.25, 0.25], ["Cl", "24e", 0.2361, 0, 0]], "relaxed_in": "r²SCAN", "starting_structure": "a calculated one from the Materials Project"}, "ground_state": {"method": "r²SCAN", "program": "our DFT code", "energy_above_hull_meV_per_atom": 0, "magnetic_order": "none"}, "notes_on_the_results": {"notes": ["Charges from +3 to −1 were calculated, in a supercell of 60 atoms whose images lie 11.2 Å apart. There, at one mean-value k-point, away from Γ, VASP relaxed 23 defect structures with PBEsol, and then, with r²SCAN, the best at each charge that the defect held. A relaxation stops, often at its first step in the second functional, once it is predicted to gain under 4 meV more in the first or 8 meV in the second, and that gain is counted. One that runs out of steps may have up to 50 meV left. The size correction (after Kumagai and Oba) uses a static permittivity of 5.4. Of two sites it is on the one that is lowest at a charge of −1, by 0.59 eV in PBEsol. Its other charges were started only there, and on another site its levels may differ.", "Aligned by the mean electrostatic potential, HSE06's valence-band top lies 0.55 eV below r²SCAN's, and its conduction-band bottom 0.19 eV above r²SCAN's, whose gap is 4.86 eV with the supercell's settings. Unless it is said below, a deep level stays put while those edges move, so its depth changes by that edge's shift.", "At a charge of −1, it has 1 Cd at 2.10 Å and 4 Na at 2.33 Å, where Cl had 1 Cd at 2.65 Å and 4 Na at 2.81 Å, and lies 0.3 Å off the site. At a charge of 0, with one unpaired electron and 93% of the atoms' spin on one O, it has 1 Cd at 2.25 Å and 3 Na at 2.38 to 2.59 Å, where Cl had 1 Cd at 2.65 Å and 4 Na at 2.81 Å (of which 1 Na is now 3.43 Å away), and lies 0.5 Å off the site. At a charge of +1, it has 1 Cl at 1.70 Å, 1 Cd at 2.24 Å and 1 Na at 2.33 Å, where Cl had 1 Cd at 2.65 Å and 4 Na at 2.81 Å (of which 3 Na are now 3.95 to 5.51 Å away), and lies 2.9 Å off the site, and one Cl atom has moved 0.8 Å away from the defect's site. At a charge of +2, with one unpaired electron and 78% of the atoms' spin on one O and one Cl, it has 1 Cl at 1.60 Å and 1 Na at 2.42 Å, where Cl had 1 Cd at 2.65 Å and 4 Na at 2.81 Å (of which 3 Na are now 4.55 to 6.03 Å away and 1 Cd is now 3.09 Å away), and lies 3.5 Å off the site, and one Cl atom has moved 1.4 Å away from the defect's site.", "At a charge of +3 it or the atoms near it can rearrange, but the best such structure that was found misses being stable by 0.44 eV where it comes nearest: it has 1 Cl at 1.52 Å and 1 Na at 2.63 Å, where Cl had 1 Cd at 2.65 Å and 4 Na at 2.81 Å (of which 3 Na are now 5.28 to 5.59 Å away and 1 Cd is now 3.87 Å away), and lies 4.3 Å off the site, and one Cl atom has moved 2.2 Å away from the defect's site.", "At a charge of 0 the defect can capture an electron from the conduction-band bottom, which frees 2.98 eV. The atoms then move, by 5.7 amu^½ Å in mass-weighted distance, and give 1.59 eV to phonons, so the emission peaks at 1.38 eV. Of that relaxation, 0.38 eV is the correction for the cell's size, mostly for the ions' polarisation beyond it. The motion and its forces are only those within the cell. By the forces that set off that motion, the phonons' mean energy is 22 meV, and so the Huang–Rhys factor is 73. That makes the band 0.44 eV wide at half its height in the cold, and 0.70 eV at 300 K. The two states' parabolas cross 0.30 eV up, which is the classical barrier to capture without light. Any error in HSE06's gap passes into these energies. Stiff modes rule the phonons' mean energy, so the Huang–Rhys factor is a lower bound. The electron is taken from its band's edge, though by this method it first traps itself in this crystal, by 0.87 eV, which would lower the zero-phonon line by as much. In our tests in GaN, this method's emission peaks were 0.15 to 0.9 eV too low.", "That near the valence-band top, and at so high a charge, (+2/+1) may not lie in the gap at all, given the error of the correction for the cell's size.", "These numbers aren't settled, and are only for information. With the Fermi level at the valence-band top, the formation energy came out at 0.90 eV at a charge of +3.", "Cl₂ and O₂ are taken as no richer than at 1000 K and 1 bar, and all else is at 0 K. With the Fermi level less than 0.75 eV below the conduction-band bottom its energy is below zero, so it would form until it had pushed the Fermi level back.", "The level (+2/+1) lies inside r²SCAN's own valence band, and would leave the gap if it moved with that edge to HSE06's. By this method, the last hole at a charge of +2 is bound hardly more deeply, if at all, than one that traps itself in the perfect crystal, which gains 0.76 eV with its self-interaction avoided. So it may belong or pass to the host, and that charge may not be stable. At a charge of +1 and +2 it has moved so far that it is really an interstitial beside a vacancy. Only the nearest neighbours are listed, so longer bonds may be left out. HSE06 often makes so wide a gap too narrow, by a few tenths of an eV or, in the widest, by over 2 eV, so levels may lie further from one edge or both than is given, and one just inside the true gap may be missed. The edges' error also passes into the formation energies of charged states, and of those with a shallow or localised carrier."]}, "run_times": {"this_property": ["Our DFT code, r²SCAN single point (15 atoms, 3×3×3 k-mesh): 8 s on 4 vCPUs (AMD EPYC).", "Our DFT code, HSE06 single point (15 atoms, 16 k-points): 18 s on 16 vCPUs (AMD EPYC).", "Our DFT code, r²SCAN single point with band energies (15 atoms, 4×4×4 k-mesh, bands at 4 k-points): 8 s on 4 vCPUs (AMD EPYC).", "Our DFT code, r²SCAN DFPT Γ-point phonons, permittivity and Born charges with their ground state (15 atoms, 3×3×3 k-mesh, further k-points of its own for the field's response): 25 s on 16 vCPUs (AMD EPYC).", "pydefect, finite-size charge corrections, 26 runs: 2 to 3 s each on 4 vCPUs, summing to 58 s.", "Its runs, timed or not, include those on the perfect crystal, and any on an element, but not those behind its hull of competing phases."]}}